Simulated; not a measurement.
{"formula": "La2CuIn2", "space_group": "C2/m", "property": "Bader charges", "method": {"name": "r²SCAN, with Bader's analysis of the density", "program": "our DFT code", "known_error": "In our tests on over 100 crystals, our DFT code's and VASP's mean charges of an element differed by 0.01 e in the median, and by about 0.3 e at most, in perchlorates, where our DFT code's match a calculation with all the electrons."}, "notes": ["Sites are numbered by element in the order of the structure's list, and are given only where an element's atoms differ by 0.05 e or more.", "A Bader charge is not an oxidation state: in a salt it's usually smaller, and in an alloy it also counts how the atoms share the space.", "Our own script averages the atoms' charges, and gives any maximum of the density on a bond between two like atoms of a non-metal or metalloid to those atoms.", "Electrons between the atoms, as in an electride, count as an atom's unless the density has a maximum there."], "values": {"mean_charges_e": {"La": 1.34, "Cu": -0.71, "In": -0.98}, "charges_of_unlike_sites_e": {"La1": 1.37, "La2": 1.3, "In1": -0.65, "In2": -1.31}, "mean_basin_volumes_Å3": {"La": 26.2, "Cu": 21.6, "In": 32.1}}, "structure": {"cell": {"a": 11.27, "b": 4.77, "c": 11.672, "beta": 118.19}, "sites": [["La", "4i", 0.02, 0, 0.3371], ["La", "4i", 0.1865, 0, 0.1108], ["Cu", "4i", 0.2746, 0, 0.6528], ["In", "4i", 0.3498, 0, 0.4373], ["In", "4i", 0.4844, 0, 0.121]], "relaxed_in": "r²SCAN", "starting_structure": "a calculated one from the Alexandria database"}, "ground_state": {"method": "r²SCAN", "program": "our DFT code", "energy_above_hull_meV_per_atom": 47, "magnetic_order": "none"}, "run_times": {"this_property": ["Our DFT code, r²SCAN single point with Bader charges (10 atoms, 450 k-points): 24 s on 16 vCPUs (AMD EPYC)."]}}